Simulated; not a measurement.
{"formula": "SbTeSe", "space_group": "C2/m", "property": "surface energy and work function", "of": {"face": "(0 0 1)", "terminations": ["Sb, with Se at 1.53 Å beneath it as cut", "Te, with Te at 0.76 Å beneath it as cut"]}, "method": {"name": "r²SCAN+rVV10 on a slab", "program": "dft", "known_error": "In our r²SCAN tests, work functions were 0.2 eV too low on average and up to 0.7 (37 faces of 16 crystals), and five elements' mean surface energies within 21% of measurement; compounds' are untested."}, "notes": ["The surface stress is rough: in our test on one face of a metal, it went from 0.8 to 1.9 N/m with the mesh and the thickness.", "Layers, chains or molecules can stay where the learned potential left them, with forces under the limit, so the outer atoms' moves are unsure.", "The cut breaks 6.7 Sb–Te (3.06 Å) bonds per nm², besides 3.3 Sb–Te (3.37 Å) contacts, for the two new faces together.", "The slab's two sides differ, so its energy and stress are their means, and any pair of numbers is in the order of the terminations.", "The slab is bare and stoichiometric. A learned potential (PET-OMat) chose its cut and starting positions, from which r²SCAN+rVV10 relaxed it, with its middle held. A reconstruction may have been missed, and no other thickness was tried.", "The values leave out spin–orbit coupling."], "caution": "Some of these results are doubtful; see the notes after them.", "values": {"mean_surface_energy_J_per_m2": 0.46, "work_function_eV": [3.97, 5.01], "mean_tensile_surface_stress_averaged_over_directions_N_per_m": 0.1, "outer_atoms_move_out_from_slab_middle_A": [{"Sb": -0.34}, {"Te": {"least": -0.01, "greatest": 0.1}}]}, "structure": {"cell": {"a": 14.282, "b": 4.186, "c": 6.737, "beta": 114.72}, "sites": [["Sb", "4i", 0.2295, 0, 0.2387], ["Te", "4i", 0.4181, 0, 0.0624], ["Se", "4i", 0.1349, 0, 0.4889]], "relaxed_in": "r²SCAN+rVV10", "starting_structure": "a calculated one from the Alexandria database", "slab": {"atoms": 36, "thickness_A": 18.4, "surface_cell": {"a": 7.44, "b": 8.37, "gamma": 106.3}}}, "ground_state": {"method": "r²SCAN+rVV10", "program": "dft", "energy_above_hull_meV_per_atom": 48, "magnetic_order": "none"}, "notes_on_the_results": {"notes": ["Relaxing forms new Te–Te bonds of 2.76 Å, and doubles the face's cell.", "It moves Te atoms by up to 1.5 Å, so the values are of a face that has rearranged, and may no longer end as it was cut.", "Another cut of this face gives 0.44 J/m², as the mean of its two sides.", "The remaining notes are on the crystal's structure and ground state.", "The ground state's bands, in r²SCAN+rVV10, touch or overlap only slightly, and that functional can close a real gap."]}, "run_times": {"this_property": ["The learned potential PET-OMat, first guess at the structure, which DFT may not use (6 atoms): 8 s on 4 vCPUs (AMD EPYC).", "The learned potential PET-OMat, screening and relaxations of candidate slabs, 3 runs (at most 128 atoms): from 72 s (1 face) to 2.8 min (14 faces) on 16 vCPUs (AMD EPYC), summing to 5.3 min.", "r²SCAN+rVV10 relaxation in a fixed cell, 4 runs (cell with vacuum): from 30 s (18 atoms, 45 k-points, 5 steps) to 2.7 min (36 atoms, 25 k-points, 9 steps) on 16 vCPUs (AMD EPYC), summing to 6.5 min.", "r²SCAN+rVV10 single point, 7 runs: from 21 s (6 atoms, 1,170 k-points) to 2.2 min (36 atoms, 56 k-points, cell with vacuum) on 16 vCPUs (AMD EPYC), summing to 6.4 min.", "r²SCAN+rVV10 single point with band energies (18 atoms, 91 k-points, bands at 32 k-points, cell with vacuum): 44 s on 16 vCPUs (AMD EPYC).", "Together these used 5.0 vCPU-hours.", "These runs were for 4 cuts of its faces together."]}}